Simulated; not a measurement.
{"formula": "BaO6H4", "space_group": "P1", "property": "spin–orbit splittings at the band edges", "method": {"name": "r²SCAN with spin–orbit coupling", "program": "dft", "known_error": "In our tests on 11 semiconductors with no atom heavier than tellurium, r²SCAN's split-off energies were typically 5% under the measured ones (in Carrier and Wei, arXiv:cond-mat/0403409), while its gaps are usually too narrow, and its spin splittings have had only one test against measurement (Sakano et al., arXiv:1205.3005)."}, "notes": ["The bands, and so the gap, were made self-consistent with spin–orbit coupling, with no atom moved.", "Coordinates of k are in the reciprocal axes of the conventional cell.", "The remaining notes are on the crystal's structure and ground state.", "The gap in r²SCAN is typically 20 to 30% too narrow, by our tests."], "values": {"r²SCAN_gap_without_the_coupling_eV": 3.6, "r²SCAN_gap_with_the_coupling_eV": 3.59, "valence_top_at": "near k = (0.25, 0.11, −0.47)", "conduction_bottom_at": "zone-boundary point k = (0.5, −0.5, 0)", "valence_spin_splitting_meV": 8, "conduction_spin_splitting_meV": 0, "conduction_spin_splitting_coefficient_α_eV_Å": "under 0.05"}, "structure": {"cell": {"a": 6.02, "b": 6.046, "c": 6.521, "alpha": 94.66, "beta": 89.59, "gamma": 99.31}, "sites": [["Ba", "1a", 0, 0, 0], ["Ba", "1a", 0.2749, 0.6041, 0.4462], ["O", "1a", 0.0725, 0.5544, 0.0595], ["O", "1a", 0.2215, 0.2544, 0.707], ["O", "1a", 0.1897, 0.0245, 0.3689], ["O", "1a", 0.3603, 0.1794, 0.2654], ["O", "1a", 0.3915, 0.8157, 0.8564], ["O", "1a", 0.5659, 0.9911, 0.7908], ["O", "1a", 0.6157, 0.6966, 0.1487], ["O", "1a", 0.667, 0.8982, 0.2934], ["O", "1a", 0.699, 0.5645, 0.6032], ["O", "1a", 0.8635, 0.7715, 0.5906], ["O", "1a", 0.9005, 0.4281, 0.1833], ["O", "1a", 1.005, 0.3358, 0.732], ["H", "1a", 0.0433, 0.4589, 0.902], ["H", "1a", 0.1967, 0.1477, 0.5722], ["H", "1a", 0.4725, 0.7571, 0.9741], ["H", "1a", 0.4913, 0.1018, 0.2703], ["H", "1a", 0.6663, 0.9054, 0.7039], ["H", "1a", 0.7767, 0.5249, 0.1799], ["H", "1a", 0.7639, 0.8492, 0.4094], ["H", "1a", 0.7969, 0.4527, 0.6219]], "relaxed_in": "r²SCAN", "starting_structure": "a calculated one from the Materials Project"}, "ground_state": {"method": "r²SCAN", "program": "dft", "energy_above_hull_meV_per_atom": 218, "magnetic_order": "none"}, "notes_on_the_results": {"notes": ["Without the coupling, neither edge is a threefold level that lies clear of the other bands, so no split-off energy is given.", "Spins at the valence edge: the band's two branches lie 8.0 meV apart. The edge is a valley away from the k-points at which time reversal makes them meet, so it has no linear coefficient.", "Spins at the conduction edge: the band's two branches lie within 1 meV of each other. Near the zone-boundary point k = (0.5, −0.5, 0) they have no splitting that is linear in k, or one with a coefficient under 0.05 eV Å.", "The remaining notes are on the crystal's structure and ground state.", "Another structure of this formula, one from the Materials Project in space group C2/c, lies 88 meV per atom below the crystal."]}, "run_times": {"this_property": ["r²SCAN+SOC single point with band energies (22 atoms, 48 k-points, with a search for the band edges over many further k-points): 59 s on 16 vCPUs (Intel Xeon)."]}}